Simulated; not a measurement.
{"formula": "Mo2RuB2", "space_group": "Pnnm", "property": "electric field gradients and quadrupole couplings", "method": {"name": "r²SCAN", "program": "dft", "known_error": "In our tests on 74 crystals, 83 quadrupole couplings of various elements lay typically 10% from the measured ones, and within 25% four times in five, though small ones can be far off."}, "notes": ["The gradients are for atoms at rest. Vzz is the tensor's principal value of largest size. A coupling is the size of eQVzz/h, for the isotope's tabulated quadrupole moment Q (Stone, IAEA, INDC(NDS)-0833, 2021). A site's number counts its element's sites in the structure's order."], "caution": "Some of these results are doubtful; see the notes after them.", "values": {"sites": {"Mo1": {"Vzz_1e21_V_per_m2": 1.79, "asymmetry": 0.33, "isotope": "95Mo", "quadrupole_coupling_size_MHz": 0.954, "highest_NQR_line_MHz": 0.28}, "Mo2": {"Vzz_1e21_V_per_m2": -1.94, "asymmetry": 0.78, "isotope": "95Mo", "quadrupole_coupling_size_MHz": 1.03, "highest_NQR_line_MHz": 0.283}, "Ru": {"Vzz_1e21_V_per_m2": 6.47, "asymmetry": 0.42, "isotope": "101Ru", "quadrupole_coupling_size_MHz": 71.9, "highest_NQR_line_MHz": 20.9}, "B1": {"Vzz_1e21_V_per_m2": -0.35, "asymmetry": 0.1, "Vzz_axis": "along c", "isotope": "11B", "quadrupole_coupling_size_MHz": 0.341, "highest_NQR_line_MHz": 0.171}, "B2": {"Vzz_1e21_V_per_m2": -0.31, "asymmetry": 0.3, "Vzz_axis": "along c", "isotope": "11B", "quadrupole_coupling_size_MHz": 0.304, "highest_NQR_line_MHz": 0.154}}}, "structure": {"cell": {"a": 7.473, "b": 9.578, "c": 3.077}, "sites": [["Mo", "4g", 0.0775, 0.1389, 0], ["Mo", "4g", 0.3075, 0.8693, 0], ["Ru", "4g", 0.1187, 0.6069, 0], ["B", "4g", 0.3788, 0.2662, 0], ["B", "4g", 0.3857, 0.46, 0]], "relaxed_in": "r²SCAN", "starting_structure": "a calculated one from the Materials Project"}, "ground_state": {"method": "r²SCAN", "program": "dft", "energy_above_hull_meV_per_atom": 15, "magnetic_order": "none"}, "notes_on_the_results": {"notes": ["By Löwdin's projections, B1's p orbital along the axis of Vzz holds 0.89 electrons, and the two across it 0.87 each on average; B2's p orbital along the axis of Vzz holds 0.89 electrons, and the two across it 0.85 each on average. These counts move charge from anions to cations, so they compare only between sites with like neighbours, and to about 0.03 electron. In our tests an imbalance of under 0.2 electron followed the gradient poorly.", "At Mo1, Mo2 and Ru, a coarser mesh of k-points may change the gradient by up to a quarter, or by 0.04 × 10²¹ V/m² where it is small."]}, "run_times": {"this_property": ["r²SCAN single point with electric field gradients, 2 runs (20 atoms): 13 s (400 k-points) and 15 s (840 k-points) on 16 vCPUs (AMD EPYC).", "r²SCAN single point (20 atoms, 400 k-points): 39 s on 16 vCPUs (Intel Xeon).", "Together these used 18 vCPU-minutes."]}}